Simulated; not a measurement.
{"formula": "Ta2V4Si3C3", "space_group": "C2/c", "property": "optical response and colour of a metal", "method": {"name": "r²SCAN", "program": "dft", "known_error": "In our tests on 21 metals, its reflectance near 633 nm missed the measured one by 4 percentage points in the median, but by 19 to 28 in copper, TiN and AuAl₂, and in an earlier test by 38 in VN."}, "notes": ["The spectrum is that of independent particles, without local fields or spin–orbit coupling. The free electrons' damping isn't calculated, but taken as 0.1 eV. The transitions between bands are smeared by 0.1 eV, and their lifetimes, which would smooth peaks and dips, are left out.", "A reflectance is a flat surface's at normal incidence, and the colour is that of its mirror reflection in daylight. They and ε are means over polarisations. The film is free-standing and has that mean ε, and the sunlight is AM1.5G. The sphere is far smaller than the wavelength, and a value for a range is a mean over photon energy. The dip is the lowest clear local minimum from 390 to 750 nm, and its place is only rough.", "The lowest plasmon is taken as the first energy at which ε₁ rises through zero with an ε₂ under 2, or under 5 if that zero is sharp. The strongest peak of energy loss can lie far higher. Over 8 eV ε₁ often grazes zero, so the plasmon can be many eV wide, and another zero could have counted. Its energy hasn't been tested against measurement."], "structure": {"cell": {"a": 9.016, "b": 5.211, "c": 12.553, "beta": 103.89}, "sites": [["Ta", "8f", 0.0474, 0.0827, 0.8939], ["V", "8f", 0.1125, 0.415, 0.0878], ["V", "8f", 0.2216, 0.4175, 0.4123], ["Si", "4e", 0, 0.5284, 0.25], ["Si", "8f", 0.1938, 0.1102, 0.2496], ["C", "4c", 0.25, 0.25, 0], ["C", "8f", 0.0838, 0.2515, 0.5]], "relaxed_in": "r²SCAN", "starting_structure": "a calculated one from the Open Quantum Materials Database"}, "values": {"unscreened_plasma_energy_of_free_electrons_eV": 3.25, "least_unscreened_plasma_energy_over_polarisations_eV": 2.45, "polarisation_of_plasmon_and_onset": "in the direction in which the crystal conducts best", "lowest_plasmon_eV": 22.16, "interband_onset_eV": null, "reflectance_percent": {"450 nm": 44, "550 nm": 47, "633 nm": 50, "650 nm": 51}, "permittivity_at_633_nm": {"ε1": 0.7, "ε2": 16}, "dip_in_reflectance": {"wavelength_nm": 420, "reflectance_percent": 43}, "interband_ε2": {"0.5 eV": 85, "0.75 eV": 52, "1 eV": 33, "1.25 eV": 31, "1.5 eV": 27, "2 eV": 16, "3 eV": 14, "5 eV": 13}, "colour_CIELAB": {"L*": 74, "a*": 0, "b*": 2, "C*": 3}, "sunlight_absorbed_by_an_opaque_piece_percent": 44, "daylight_through_a_10_nm_film_percent": 29, "width_of_hyperbolic_range_eV": 0.0, "absorption_of_a_small_sphere_in_water_um2_per_um3": {"400 to 700 nm": 14, "700 to 1350 nm": 5.3}, "mean_interband_ε2_from_800_to_2500_nm": 42}, "ground_state": {"method": "r²SCAN", "program": "dft", "energy_above_hull_meV_per_atom": 63, "magnetic_order": "none"}, "notes_on_the_results": {"notes": ["The free electrons' plasma energy is 3.25 eV (3.6 at 4° from a, 3.6 along b and 2.4 nearly perpendicular to the ab plane). The plasmon is given for light polarised in the direction in which the crystal conducts best. That polarisation's ε₁ first rises through zero at 1.11 eV, but with an ε₂ of 24 that is too damped to count as a plasmon. The lowest zero that is sharp, or has little loss, is the plasmon at 22.16 eV.", "For light polarised in the direction in which the crystal conducts best, the ε₂ of the transitions between bands is already over 1 at 0.3 eV, the lowest energy that is looked at, so no onset is given. A clear window, in which it stays under 1 just above the plasmon, is looked for only where the plasmon lies under 5 eV.", "At 633 nm, by axis, ε is −2.9 + 18i nearly perpendicular to the ab plane, 2.4 + 16i at 4° from a and 2.6 + 15i along b. Depending on the polarisation, the reflectance runs from 47 to 55%, a contrast of 8 points.", "The absorption of a small sphere of it in water has no strong, clear peak between 0.5 and 5 eV, but rises to 35 μm² per μm³ by 5 eV. The sphere's plasmon needs ε₁ near −3.5 and a small ε₂.", "From 4.57 eV to 5.84 eV, ε₁ is negative for one polarisation and positive for another, and that is the widest of several such stretches. But to count as hyperbolic it has to be larger in size than ε₂ in both, and no such range is 0.05 eV wide. Within that stretch it comes nearest at 5.47 eV, where ε is −2.1 + 12i along b and 2.6 + 15i nearly perpendicular to the ab plane."]}, "run_times": {"this_property": ["r²SCAN single point with independent-particle optics (24 atoms, 243 k-points, 257 bands, k·p interpolation between the k-points): 79 s on 16 vCPUs (AMD EPYC)."]}}